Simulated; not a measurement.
{"material": "amorphous SiO₂/largely crystalline HfO₂ with an oxide layer of 75% Sn and 25% Tc", "family": "dipole layers between amorphous silica and largely crystalline hafnia", "design": {"dopant": "Tc", "codopant": "Sn", "share": 75}, "added_cations_1e14_per_cm2": {"Sn": 5.44, "Tc": 1.81}, "method": "Learned potentials made this structure. NEP89 quenched the two films, and PET-MAD relaxed them, and then, with every mass set to 25 u, melted the middle of the stack at 5000 K, held it at 3200 K for 4.5 ps, cooled it to 1400 K in 9 ps and then to 100 K, and relaxed it. r²SCAN at 500 eV (PAW, Γ point, dipole correction) then relaxed it for up to 12 steps, towards 0.12 eV/Å. Atoms tagged 0 stayed where the potentials put them, and those tagged 2 moved as one body. The undoped stacks' and crystalline oxides' values were calculated beforehand in the DFT code, with the same PAW files. A threshold shift is the vacuum step of a blank, which is the same stack with a layer of HfO₂, less this stack's. In trials with Tc alone, no chain of bonds joined the silica to the hafnia in 8 of 11 cells. The shift of such a cell is that of two separate faces with the oxide between them, and not of a bonded gate stack.", "check_against_measurements": "This method missed its check: for six elements, differences between mean shifts were 0.32 V off, where 0.25 was allowed and predicting no change gives 0.44. That supports a large change's direction, and not its size. The other quantities are unchecked. No measured shift was compared for Sn. No measured shift was compared for Tc.", "limits": "There is no silicon channel, gate metal or fixed charge, and the layer was put at the interface by hand. The potentials have no explicit long-range electrostatics. PET-MAD's energies favour large dipoles more than r²SCAN's do, so it probably exaggerates differences between layers. The slab's free faces can set its gap. The melt's height is fixed by an assumed volume for each oxide, which the added thickness mostly repeats.", "note": "This is one small glass. Its step scatters from glass to glass by 0.6 to 1.2 V, depending on the layer, so only the mean of many is a prediction. A state's shares are as the DFT code divides it among the atoms, and another division would give other shares.", "zero_of_the_shifts": "The blank only adds HfO₂ to HfO₂, which should shift nothing, yet its vacuum step lies 0.26 ± 0.05 V from that of the stack with no layer, for an unknown cause. So the zero of these shifts is unsure by about that much, and those from the blank were mostly more negative than the measured ones.", "threshold_shift_of_all_cells_V": {"mean": 0.016, "standard_error": 0.079, "cells": 110, "mean_from_the_stack_with_no_layer": 0.303}, "r2SCAN": {"vacuum_step_hafnia_less_silica_eV": -1.819, "slab_gap_eV": 0.453, "highest_filled_state_shares": {"Si": 0.0, "O": 0.95, "Hf": 0.04, "Sn": 0.0, "Tc": 0.01}, "lowest_empty_state_shares": {"Si": 0.0, "O": 0.47, "Hf": 0.03, "Sn": 0.01, "Tc": 0.49}, "threshold_shift_V": 0.427, "largest_force_left_eV_per_angstrom": 0.101, "dopants": {"Sn": {"effective_coordination_number": 4.84, "oxygen_bond_angstrom": 2.018, "share_of_its_oxygens_on_Si": 0.24, "share_of_its_oxygens_on_Hf": 0.72}, "Tc": {"effective_coordination_number": 4.75, "oxygen_bond_angstrom": 1.802, "share_of_its_oxygens_on_Si": 0.0, "share_of_its_oxygens_on_Hf": 0.7}}, "Si_O_Si_bridges": 44, "oxygens_on_one_Si": 8, "O_O_bonds": 0}, "structure_from_the_learned_potentials": {"cell_angstrom": [10.5, 10.5, 30.0], "elements": "Si O O O O O O O O O Si Si O Si O O O O O Si O O Si Si Si O O Si O O O O O Si Si Si Si O O O Si O Si O O Si O Si O O O O O O O Si Si O O Si O Si Si O O Si O O O O O Si Hf Hf O Hf Hf O O O Hf O Hf O O O O O O O O O O O Hf Hf O O O O O O O O O O O Hf O O O Hf O Hf Hf O Hf O O Hf O Hf Hf O O Hf O O Hf O O Hf Hf O Hf O O O Hf O Hf O O Hf Sn O O O O Sn O Tc O O O Sn O O Sn Sn O O O O O O Tc O Sn O O", "tags": "010010000000111110100001100110100011110101010110101010110010011000011110111212122212222222211122112221121221121212111212122211122111212111121221111111111111111111111111111", "positions_angstrom": [[1.001, 0.464, 6.32], [0.741, 9.043, 10.098], [0.733, 9.462, 5.693], [10.414, 1.648, 5.978], [3.37, 7.938, 11.816], [9.079, 9.995, 8.657], [3.467, 5.588, 7.532], [7.79, 6.24, 5.332], [2.524, 7.428, 5.707], [0.857, 7.606, 7.645], [3.625, 1.691, 6.784], [9.263, 5.832, 5.914], [10.142, 1.892, 12.824], [4.358, 9.216, 11.767], [6.617, 1.672, 12.438], [6.07, 4.05, 11.304], [7.348, 6.44, 11.727], [1.061, 4.887, 7.881], [1.008, 3.571, 11.258], [0.24, 6.236, 8.274], [2.949, 3.075, 7.27], [9.174, 3.035, 8.011], [0.988, 7.881, 6.042], [7.509, 4.843, 11.425], [2.192, 4.698, 11.05], [4.939, 6.402, 5.384], [7.831, 2.153, 5.954], [0.605, 1.986, 11.509], [10.19, 6.689, 9.741], [4.55, 7.909, 7.464], [5.014, 1.855, 10.248], [6.599, 3.22, 8.011], [0.977, 0.293, 7.926], [2.572, 4.368, 8.144], [6.284, 2.436, 11.073], [0.092, 10.338, 9.249], [0.912, 8.072, 13.762], [7.633, 8.901, 10.468], [10.41, 6.859, 5.322], [5.786, 8.518, 12.169], [3.802, 6.824, 6.499], [7.647, 2.283, 10.157], [9.294, 2.764, 6.388], [8.119, 4.732, 9.882], [5.089, 1.95, 6.116], [6.671, 7.733, 11.045], [2.928, 4.167, 9.694], [7.906, 3.385, 8.989], [1.963, 1.122, 11.798], [3.947, 0.714, 8.017], [1.218, 9.712, 13.625], [9.305, 6.053, 7.539], [0.007, 1.165, 10.214], [6.349, 5.993, 7.494], [1.799, 6.261, 10.728], [2.366, 0.387, 13.181], [7.565, 9.588, 8.988], [6.233, 4.165, 5.557], [0.278, 7.65, 12.31], [6.339, 5.727, 5.887], [6.504, 0.295, 8.762], [4.954, 0.549, 9.289], [0.676, 7.501, 10.746], [2.498, 0.951, 5.872], [7.126, 8.416, 7.969], [6.422, 2.822, 6.424], [9.533, 4.225, 5.662], [8.311, 4.129, 12.638], [5.739, 7.193, 9.807], [3.831, 10.257, 12.903], [4.456, 9.84, 10.266], [5.906, 7.376, 8.199], [1.558, 8.468, 20.492], [8.816, 8.409, 20.436], [8.654, 0.397, 14.119], [8.727, 7.127, 24.249], [5.212, 2.876, 20.541], [1.723, 8.382, 22.665], [5.167, 6.35, 14.445], [1.726, 0.407, 22.86], [3.476, 9.794, 23.149], [5.226, 8.382, 22.667], [10.472, 0.457, 18.396], [10.479, 5.978, 24.673], [3.476, 3.171, 24.62], [8.726, 5.655, 22.863], [10.476, 8.417, 24.622], [5.224, 3.131, 22.664], [6.972, 3.17, 24.619], [6.975, 8.42, 24.624], [3.477, 0.73, 24.673], [0.158, 4.243, 20.88], [1.872, 1.536, 18.776], [4.983, 4.239, 18.964], [3.476, 4.542, 23.148], [10.476, 9.792, 23.151], [7.136, 7.152, 20.259], [1.134, 9.399, 18.792], [10.477, 3.169, 24.618], [6.975, 0.73, 24.678], [1.726, 3.132, 22.664], [1.949, 6.491, 19.635], [5.38, 1.728, 18.806], [3.477, 5.98, 24.676], [9.449, 2.444, 18.347], [8.725, 8.382, 22.667], [5.228, 0.406, 22.859], [6.698, 5.478, 19.146], [8.631, 4.754, 19.322], [5.225, 5.656, 22.86], [0.004, 1.674, 20.496], [6.976, 9.792, 23.153], [10.473, 9.567, 21.12], [1.728, 7.127, 24.247], [5.332, 8.327, 20.544], [1.728, 3.839, 16.291], [7.607, 10.222, 15.675], [8.725, 0.406, 22.864], [10.372, 7.116, 20.903], [5.227, 1.877, 24.247], [6.689, 4.388, 20.975], [8.726, 1.878, 24.248], [5.225, 7.127, 24.249], [6.974, 5.981, 24.673], [9.452, 2.716, 15.28], [0.039, 0.992, 14.868], [6.988, 9.574, 21.06], [10.477, 0.73, 24.674], [1.727, 1.879, 24.247], [5.778, 9.364, 15.404], [7.187, 1.866, 20.571], [1.865, 2.652, 20.599], [6.974, 4.543, 23.148], [1.041, 1.426, 16.68], [10.477, 4.543, 23.148], [3.442, 9.106, 20.963], [6.719, 1.873, 15.161], [8.751, 10.057, 19.161], [8.946, 2.928, 20.413], [1.729, 5.657, 22.857], [6.82, 0.277, 19.302], [3.472, 8.421, 24.619], [8.725, 3.131, 22.665], [9.504, 7.048, 16.538], [6.005, 2.315, 16.974], [3.905, 2.298, 16.66], [9.683, 10.436, 16.47], [2.036, 1.371, 14.389], [2.191, 7.192, 14.205], [3.693, 6.518, 13.178], [5.494, 9.373, 18.938], [2.302, 2.605, 17.261], [9.375, 7.402, 18.571], [7.92, 8.187, 16.035], [2.251, 3.798, 18.788], [8.094, 2.364, 13.601], [7.099, 3.852, 17.51], [6.129, 6.52, 17.52], [10.42, 5.757, 19.47], [9.076, 3.877, 16.949], [7.185, 0.693, 17.354], [3.174, 4.809, 12.346], [3.574, 1.765, 20.927], [3.367, 4.345, 20.931], [8.581, 5.49, 15.864], [10.432, 7.89, 15.005], [3.422, 5.401, 19.126], [4.606, 6.562, 19.867], [6.002, 7.477, 15.856], [3.413, 5.717, 17.494], [0.048, 5.27, 17.516]]}, "structure_after_r2SCAN": {"cell_angstrom": [10.5, 10.5, 30.0], "elements": "Si O O O O O O O O O Si Si O Si O O O O O Si O O Si Si Si O O Si O O O O O Si Si Si Si O O O Si O Si O O Si O Si O O O O O O O Si Si O O Si O Si Si O O Si O O O O O Si Hf Hf O Hf Hf O O O Hf O Hf O O O O O O O O O O O Hf Hf O O O O O O O O O O O Hf O O O Hf O Hf Hf O Hf O O Hf O Hf Hf O O Hf O O Hf O O Hf Hf O Hf O O O Hf O Hf O O Hf Sn O O O O Sn O Tc O O O Sn O O Sn Sn O O O O O O Tc O Sn O O", "tags": "010010000000111110100001100110100011110101010110101010110010011000011110111212122212222222211122112221121221121212111212122211122111212111121221111111111111111111111111111", "positions_angstrom": [[1.001, 0.464, 6.32], [0.743, 9.065, 10.076], [0.733, 9.462, 5.693], [10.414, 1.648, 5.978], [3.311, 8.011, 11.736], [9.079, 9.995, 8.657], [3.467, 5.588, 7.532], [7.79, 6.24, 5.332], [2.524, 7.428, 5.707], [0.857, 7.606, 7.645], [3.625, 1.691, 6.784], [9.263, 5.832, 5.914], [10.098, 1.912, 12.713], [4.337, 9.26, 11.737], [6.484, 1.72, 12.366], [6.027, 4.12, 11.243], [7.343, 6.483, 11.715], [1.061, 4.887, 7.881], [0.925, 3.614, 11.175], [0.24, 6.236, 8.274], [2.949, 3.075, 7.27], [9.174, 3.035, 8.011], [0.988, 7.881, 6.042], [7.477, 4.897, 11.368], [2.135, 4.709, 11.006], [4.939, 6.402, 5.384], [7.831, 2.153, 5.954], [0.576, 2.023, 11.41], [10.172, 6.697, 9.733], [4.55, 7.909, 7.464], [4.965, 1.92, 10.161], [6.599, 3.22, 8.011], [0.977, 0.293, 7.926], [2.572, 4.368, 8.144], [6.206, 2.504, 11.004], [0.083, 10.343, 9.223], [0.872, 8.145, 13.676], [7.61, 8.935, 10.481], [10.41, 6.859, 5.322], [5.74, 8.533, 12.168], [3.802, 6.824, 6.499], [7.619, 2.312, 10.172], [9.294, 2.764, 6.388], [8.108, 4.756, 9.848], [5.089, 1.95, 6.116], [6.644, 7.766, 11.041], [2.924, 4.168, 9.695], [7.906, 3.385, 8.989], [1.955, 1.192, 11.698], [3.947, 0.714, 8.017], [1.16, 9.782, 13.497], [9.305, 6.053, 7.539], [-0.033, 1.186, 10.153], [6.349, 5.993, 7.494], [1.801, 6.288, 10.689], [2.334, 0.452, 13.081], [7.565, 9.588, 8.988], [6.233, 4.165, 5.557], [0.246, 7.663, 12.255], [6.339, 5.727, 5.887], [6.504, 0.295, 8.762], [4.961, 0.573, 9.264], [0.67, 7.526, 10.7], [2.498, 0.951, 5.872], [7.126, 8.416, 7.969], [6.422, 2.822, 6.424], [9.533, 4.225, 5.662], [8.275, 4.175, 12.576], [5.72, 7.213, 9.81], [3.795, 10.306, 12.861], [4.47, 9.881, 10.254], [5.906, 7.376, 8.199], [1.372, 8.584, 20.244], [8.61, 8.527, 20.19], [8.52, 0.436, 13.925], [8.539, 7.268, 23.988], [5.042, 3.004, 20.294], [1.535, 8.522, 22.404], [5.053, 6.418, 14.309], [1.539, 0.548, 22.598], [3.288, 9.934, 22.887], [5.038, 8.522, 22.406], [10.302, 0.514, 18.177], [10.291, 6.118, 24.411], [3.288, 3.311, 24.358], [8.538, 5.796, 22.602], [10.288, 8.558, 24.36], [5.036, 3.272, 22.402], [6.784, 3.31, 24.358], [6.788, 8.561, 24.363], [3.289, 0.871, 24.412], [0.0, 4.357, 20.62], [1.74, 1.601, 18.566], [4.782, 4.379, 18.704], [3.288, 4.683, 22.887], [10.288, 9.933, 22.89], [6.924, 7.265, 20.02], [0.954, 9.443, 18.515], [10.289, 3.31, 24.356], [6.787, 0.871, 24.417], [1.539, 3.273, 22.402], [1.81, 6.597, 19.37], [5.168, 1.859, 18.55], [3.289, 6.12, 24.414], [9.356, 2.563, 18.13], [8.537, 8.522, 22.406], [5.04, 0.547, 22.598], [6.558, 5.581, 18.891], [8.455, 4.854, 19.138], [5.037, 5.797, 22.599], [-0.167, 1.776, 20.304], [6.788, 9.933, 22.892], [10.292, 9.686, 20.838], [1.54, 7.268, 23.986], [5.155, 8.464, 20.288], [1.339, 3.802, 16.045], [7.464, 10.334, 15.494], [8.537, 0.546, 22.603], [10.206, 7.23, 20.65], [5.039, 2.018, 23.986], [6.443, 4.546, 20.708], [8.538, 2.019, 23.987], [5.038, 7.268, 23.988], [6.786, 6.122, 24.412], [9.334, 2.731, 15.106], [-0.052, 0.996, 14.666], [6.795, 9.706, 20.799], [10.289, 0.871, 24.412], [1.539, 2.02, 23.985], [5.598, 9.525, 15.283], [6.999, 2.012, 20.31], [1.672, 2.767, 20.361], [6.787, 4.684, 22.887], [0.903, 1.383, 16.495], [10.289, 4.684, 22.886], [3.26, 9.209, 20.692], [6.597, 1.999, 14.976], [8.554, 10.162, 18.924], [8.796, 3.014, 20.182], [1.541, 5.798, 22.595], [6.631, 0.407, 19.053], [3.284, 8.562, 24.357], [8.537, 3.272, 22.403], [9.316, 7.146, 16.316], [5.817, 2.444, 16.733], [3.706, 2.569, 16.429], [9.504, 10.475, 16.287], [1.953, 1.435, 14.276], [2.157, 7.295, 14.148], [3.575, 6.553, 13.05], [5.315, 9.5, 18.68], [2.077, 2.678, 17.046], [9.124, 7.48, 18.347], [7.748, 8.265, 15.764], [2.045, 3.912, 18.535], [8.018, 2.396, 13.433], [6.958, 3.94, 17.311], [5.956, 6.652, 17.316], [10.212, 5.866, 19.235], [8.938, 3.942, 16.696], [7.042, 0.854, 17.148], [3.066, 4.803, 12.343], [3.394, 1.919, 20.688], [3.164, 4.494, 20.645], [8.459, 5.557, 15.634], [10.362, 8.003, 14.899], [3.241, 5.519, 18.9], [4.378, 6.701, 19.581], [5.81, 7.629, 15.664], [3.222, 5.781, 17.247], [-0.112, 5.376, 17.317]]}, "run_times": ["melt and quench of 2 cells with the learned potential PET-MAD, 64 runs (171 atoms): 4,347 to 7,940 s each on 4 vCPUs (AMD EPYC).", "r²SCAN relaxation, 126 runs (171 atoms): 133 to 1,594 s each on 16 vCPUs (AMD EPYC, Intel Xeon).", "HSE06 single point, 4 runs (171 atoms): 742 to 1,314 s each on 16 vCPUs (AMD EPYC)."]}